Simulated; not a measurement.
{"formula": "Zr3CoCu2", "space_group": "Cmmm", "property": "relaxed structure and formation energy", "method": {"name": "r²SCAN", "program": "dft", "known_error": "On magnetic metals in our tests, it missed measured formation enthalpies by 0.08 eV per atom and volumes by 2% on average. Its competing phases and elements may have used any of our builds. Put on one zero, their energies agreed within 0.13 meV per atom in nine of ten, but about one magnetic run in fifty ended in another state."}, "notes": ["A learned potential took the relaxation's first steps, and DFT finished it. No distortion of lower symmetry was looked for, except any that an order of spins or orbitals brings, so the crystal may be unstable against one.", "The hull is built from a list of measured and predicted phases of these elements, in the same method. Most of those were relaxed by a learned potential and then loosely by DFT, which in a few left the potential's cell as it was.", "In our tests the cohesive energies of 22 transition metals missed by 0.4 eV per atom on average, and a compound carries its elements' errors in proportion.", "The states at the Fermi level are averaged over about 0.1 eV.", "A label such as Zr1 counts that element's sites, in the structure's order.", "The formation energy is relative to ω-Zr (lower in r²SCAN than its usual form), ferromagnetic fcc Co (lower in r²SCAN than its usual form) and fcc Cu.", "Our list of phases has no other structure of this formula, so none was compared.", "r²SCAN puts the magnetic metals Cr, Fe and Co too low in energy beside many of their compounds, so one that has been made can seem unstable, most of all where that element is among its competing phases. In our tests, the formation energies of CoSb, Co₂P, Zr₂Co, HfCo₂, FeGe, FeSi and Cr₃Si lay about 0.1 to 0.2 eV per atom above measured ones, but those of Pt's alloys with Cr or Fe (CrPt₃, FePt, FePt₃ and Fe₃Pt) lay about as far below.", "r²SCAN can give a metal moments that are too large, or that the real one lacks, and can choose the wrong order."], "values": {"formation_energy_eV_per_atom": -0.177, "energy_above_hull_meV_per_atom": 39, "cohesive_energy_eV_per_atom": 5.11, "band_gap_eV": 0.0, "states_at_fermi_level_per_eV_per_atom": 0.56, "unenhanced_sommerfeld_coefficient_mJ_per_K2_per_mol_of_atoms": 1.31, "density_g_per_cm3": 7.44, "volume_Å3_per_atom": 17.09, "magnetic_order": "ferrimagnetic", "kind_of_order_is_decided_in_this_method": true, "net_moment_μB_per_formula_unit": 0.36, "dimensions_of_bonding": 3, "is_polar": false, "nearest_neighbours_Å": {"Zr–Co": 2.76, "Zr–Cu": 2.81}, "neighbours": {"Zr1": "4 Co at 2.82 Å, 4 Cu at 2.85 Å and 6 Zr (4 at 3.21 and 2 at 3.24 Å)", "Zr2": "2 Co at 2.76 Å, 6 Cu (2 at 2.81 and 4 at 2.82 Å) and 6 Zr (2 at 3.21, 2 at 3.24 and 2 at 3.33 Å)", "Co": "8 Zr (4 at 2.76 and 4 at 2.82 Å), 2 Co at 3.24 Å and 4 Cu at 3.29 Å", "Cu": "8 Zr (2 at 2.81, 4 at 2.82 and 2 at 2.85 Å), 4 Cu (2 at 3.18 and 2 at 3.24 Å) and 2 Co at 3.29 Å"}, "lowest_mixture_of_other_formulas": [{"formula": "Zr7Cu10", "space_group": "Cmce", "share_of_atoms": 0.436, "formation_energy_eV_per_atom": -0.183, "structure_is_from": "the Materials Project"}, {"formula": "ZrCo", "space_group": "Pm-3m", "share_of_atoms": 0.333, "formation_energy_eV_per_atom": -0.318, "structure_is_from": "the Materials Project"}, {"formula": "Zr2Cu", "space_group": "I4/mmm", "share_of_atoms": 0.231, "formation_energy_eV_per_atom": -0.128, "structure_is_from": "the Materials Project"}], "energy_above_that_mixture_meV_per_atom": 39}, "structure": {"cell": {"a": 4.612, "b": 13.746, "c": 3.235}, "sites": [["Zr", "2a", 0, 0, 0], ["Zr", "4i", 0, 0.3373, 0], ["Co", "2c", 0.5, 0, 0.5], ["Cu", "4j", 0, 0.1705, 0.5]], "relaxed_in": "r²SCAN", "before_relaxation": {"source": "a calculated one from the Alexandria database", "space_group": "Cmmm", "cell": {"a": 4.617, "b": 13.822, "c": 3.214}, "sites": [["Zr", "2a", 0, 0, 0], ["Zr", "4i", 0, 0.3442, 0], ["Co", "2c", 0.5, 0, 0.5], ["Cu", "4j", 0, 0.1803, 0.5]]}}, "run_times": {"relaxation_and_ground_state": ["The learned potential PET-OMat, first guess at the structure, which DFT may not use (6 atoms): 9 s on 4 vCPUs (Intel Xeon).", "r²SCAN single point, 2 runs (6 atoms, spin-polarised): 51 s (320 k-points, light settings) and 91 s (105 k-points) on 4 vCPUs (AMD EPYC).", "r²SCAN relaxation, 3 runs (spin-polarised): from 15 s (6 atoms, 864 k-points, 4 steps) to 20 s (6 atoms, 384 k-points, 6 steps) on 16 vCPUs (AMD EPYC), summing to 52 s.", "r²SCAN single point, 8 runs: from 10 s (6 atoms, 320 k-points, light settings) to 33 s (6 atoms, 864 k-points, spin-polarised) on 4 vCPUs (AMD EPYC), summing to 2.8 min.", "r²SCAN single point, 6 runs (spin-polarised): from 11 s (12 atoms, 168 k-points, light settings) to 29 s (24 atoms, 96 k-points, light settings) on 16 vCPUs (AMD EPYC), summing to 1.8 min.", "r²SCAN single point with band energies (6 atoms, 864 k-points, bands at 358 k-points, spin-polarised): 16 s on 16 vCPUs (AMD EPYC).", "Together these used 68 vCPU-minutes."]}}